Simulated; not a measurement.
{"formula": "Gd(SO4)(OH)", "space_group": "P2_1/c", "property": "magnetic ground state among collinear orders", "method": {"name": "r²SCAN", "program": "dft", "known_error": "On compounds whose moments are Gd's in our tests, it told rightly whether a magnet has a net moment or is an antiferromagnet in 74 of 88, and gave a net moment to 14 of the 68 antiferromagnets. Its competing phases and elements may have used one too. Put on one zero, their energies agreed within 0.13 meV per atom in nine of ten, but about one magnetic run in fifty ended in another state."}, "notes": ["The moments are spins alone, and a site's is that within a sphere whose radius is about 0.4 of its atom's shortest bond.", "The gap in r²SCAN is typically 20 to 30% too narrow, by our tests."], "caution": "Some of these results are doubtful; see the notes after them.", "structure": {"cell": {"a": 4.413, "b": 12.254, "c": 6.953, "beta": 111.02}, "sites": [["Gd", "4e", 0.1639, 0.0618, 0.3014], ["H", "4e", 0.2128, 0.6541, -0.0206], ["S", "4e", 0.4119, 0.1475, 0.8917], ["O", "4e", 0.1982, 0.0687, 0.9511], ["O", "4e", 0.2353, 0.2503, 0.8268], ["O", "4e", 0.235, 0.5826, 0.0432], ["O", "4e", 0.2917, 0.6661, 0.431], ["O", "4e", 0.4808, 0.0991, 0.7176]], "relaxed_in": "r²SCAN", "starting_structure": "a measured one from the Crystallography Open Database"}, "values": {"magnetic_order": "antiferromagnetic", "kind_of_order_is_decided_in_this_method": false, "net_moment_μB_per_formula_unit": 0.0, "site_moments_μB": {"Gd": [6.88, -6.88]}, "list_of_orders": [{"order": "the ground state's order (spins opposed in all of the Gd–Gd pairs at 3.58 Å, all at 3.86 Å, all at 4.20 Å and none at 5.78 Å)", "energy_meV_per_magnetic_atom": -0.6}, {"order": "spins opposed in all of the Gd–Gd pairs at 3.58 Å, all at 3.86 Å, none at 4.20 Å and half at 5.78 Å", "energy_meV_per_magnetic_atom": -0.5}, {"order": "spins opposed in all of the Gd–Gd pairs at 3.58 Å, all at 3.86 Å, all at 4.20 Å and all at 5.78 Å", "energy_meV_per_magnetic_atom": -0.5}, {"order": "spins opposed in all of the Gd–Gd pairs at 3.58 Å, none at 3.86 Å, all at 4.20 Å and half at 5.78 Å", "energy_meV_per_magnetic_atom": -0.3}, {"order": "parallel spins", "energy_meV_per_magnetic_atom": 0}]}, "ground_state": {"method": "r²SCAN", "program": "dft", "energy_above_hull_meV_per_atom": 0}, "notes_on_the_results": {"notes": ["By their coarse meshes of k-points, the list's energies can be several meV off.", "The lowest orders that were compared lie within 1 meV per magnetic atom of each other, so in this method the crystal would order only below about 10 K, if at all, unless other pairs of spins couple more strongly.", "The magnetic order is undecided, since the lowest states are too close to rank with confidence. One of them has a net moment of 3.5 μB per formula unit, and the values are for another. Spins are opposed in all of the Gd–Gd pairs at 3.58 Å and in all at 3.86 Å. The spins form alternating (100) layers, 1.4 to 2.8 Å apart.", "This is the lowest state found from 14 collinear starts. The list's distances and energies, per Gd, are from rougher runs with fewer k-points, on the structure relaxed from parallel spins. With the full k-points, and relaxed only where that promised a gain, this state lies 0.6 meV per Gd below parallel spins. Relaxing this order promised next to no gain, so its structure is the one to which the parallel start relaxed. In the rougher runs, an opposed order at −0.3 meV per Gd has a gap in r²SCAN that is 0.06 eV wider than parallel spins'. The list leaves out further states, from −0.3 up."]}}